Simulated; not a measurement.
{"material": "amorphous SiO₂/largely crystalline HfO₂ with an oxide layer of 50% Rb and 50% Ta", "family": "dipole layers between amorphous silica and largely crystalline hafnia", "design": {"dopant": "Rb", "codopant": "Ta", "share": 50}, "added_cations_1e14_per_cm2": {"Rb": 3.63, "Ta": 3.63}, "method": "Learned potentials made this structure. NEP89 quenched the two films, and PET-MAD relaxed them, and then, with every mass set to 25 u, melted the middle of the stack at 5000 K, held it at 3200 K for 4.5 ps, cooled it to 1400 K in 9 ps and then to 100 K, and relaxed it. r²SCAN at 500 eV (PAW, Γ point, dipole correction) then relaxed it for up to 12 steps, towards 0.12 eV/Å. Atoms tagged 0 stayed where the potentials put them, and those tagged 2 moved as one body. The undoped stacks' and crystalline oxides' values were calculated beforehand in the DFT code, with the same PAW files. A threshold shift is the vacuum step of a blank, which is the same stack with a layer of HfO₂, less this stack's.", "check_against_measurements": "This method missed its check: for six elements, differences between mean shifts were 0.32 V off, where 0.25 was allowed and predicting no change gives 0.44. That supports a large change's direction, and not its size. The other quantities are unchecked. No measured shift was compared for Rb.", "limits": "There is no silicon channel, gate metal or fixed charge, and the layer was put at the interface by hand. The potentials have no explicit long-range electrostatics. PET-MAD's energies favour large dipoles more than r²SCAN's do, so it probably exaggerates differences between layers. The slab's free faces can set its gap. The melt's height is fixed by an assumed volume for each oxide, which the added thickness mostly repeats.", "note": "This is one small glass. Its step scatters from glass to glass by 0.6 to 1.2 V, depending on the layer, so only the mean of many is a prediction. A state's shares are as the DFT code divides it among the atoms, and another division would give other shares.", "zero_of_the_shifts": "The blank only adds HfO₂ to HfO₂, which should shift nothing, yet its vacuum step lies 0.26 ± 0.05 V from that of the stack with no layer, for an unknown cause. So the zero of these shifts is unsure by about that much, and those from the blank were mostly more negative than the measured ones.", "threshold_shift_of_all_cells_V": {"mean": -1.18, "standard_error": 0.084, "cells": 128, "mean_from_the_stack_with_no_layer": -0.916}, "r2SCAN": {"vacuum_step_hafnia_less_silica_eV": -1.211, "slab_gap_eV": 2.475, "highest_filled_state_shares": {"O": 0.94, "Si": 0.06, "Hf": 0.0, "Ta": 0.0, "Rb": 0.0}, "lowest_empty_state_shares": {"O": 0.35, "Si": 0.0, "Hf": 0.09, "Ta": 0.55, "Rb": 0.01}, "threshold_shift_V": -0.644, "largest_force_left_eV_per_angstrom": 0.113, "dopants": {"Rb": {"effective_coordination_number": 7.12, "oxygen_bond_angstrom": 2.996, "share_of_its_oxygens_on_Si": 0.7, "share_of_its_oxygens_on_Hf": 0.33}, "Ta": {"effective_coordination_number": 4.71, "oxygen_bond_angstrom": 1.907, "share_of_its_oxygens_on_Si": 0.25, "share_of_its_oxygens_on_Hf": 0.7}}, "Si_O_Si_bridges": 43, "oxygens_on_one_Si": 10, "O_O_bonds": 0}, "structure_from_the_learned_potentials": {"cell_angstrom": [10.5, 10.5, 30.0], "elements": "O O O O O O O O O O Si O O Si O Si O Si Si Si O O Si O Si Si O O O O O O O O O Si Si Si Si O O O O Si Si Si Si O O O O O O Si O Si Si Si O Si Si O O O Si O O O O O O O Hf O O Hf O O O Hf Hf O Hf O Hf Hf Hf Hf O Hf O O Hf O O O Hf Hf Hf O O O O O O O O O O O O Hf Hf O Hf Hf O O O Hf O O Hf O O O O O Hf O O O O O O Hf O O Hf O O O O Hf Ta O O Ta O O Rb O O O O O Ta O O Rb Rb O Ta Rb", "tags": "00000010100110011001011100111000000101111111001101010010101110101011111111121122221111221121212211222221111222121122121111112121212212212211222211111111111111111111", "positions_angstrom": [[5.554, 1.892, 6.459], [6.562, 4.452, 5.951], [10.26, 9.547, 7.896], [0.335, 1.472, 9.015], [4.855, 10.169, 7.824], [3.696, 0.195, 5.483], [8.479, 3.803, 14.186], [0.95, 10.071, 5.57], [10.045, 5.283, 12.865], [6.982, 8.707, 7.924], [5.445, 3.518, 6.753], [3.292, 7.185, 13.875], [4.762, 0.868, 11.527], [2.313, 3.588, 6.387], [0.058, 5.784, 8.162], [4.204, 6.415, 9.719], [0.851, 4.35, 10.446], [0.138, 5.9, 6.548], [1.889, 1.726, 8.619], [3.42, 6.209, 12.623], [4.656, 7.613, 8.729], [2.73, 5.855, 9.129], [0.117, 5.079, 17.14], [7.891, 4.265, 10.249], [2.177, 0.62, 5.943], [10.296, 10.442, 9.225], [6.275, 3.263, 12.65], [2.028, 0.96, 12.022], [8.512, 1.902, 12.337], [8.821, 9.131, 5.866], [3.919, 3.954, 6.295], [5.776, 3.847, 8.343], [0.394, 7.495, 6.198], [2.238, 0.575, 7.551], [6.264, 9.827, 5.683], [5.676, 10.054, 11.714], [7.304, 8.705, 6.311], [3.335, 1.613, 11.3], [1.107, 5.658, 9.432], [10.119, 2.193, 19.14], [8.899, 0.149, 10.09], [5.593, 5.608, 9.925], [3.804, 6.934, 11.231], [0.673, 5.385, 11.744], [7.601, 5.665, 6.393], [6.919, 4.729, 9.147], [8.678, 0.419, 11.702], [1.85, 9.024, 12.767], [7.612, 5.646, 8.016], [2.064, 5.346, 12.566], [9.173, 5.46, 5.947], [10.047, 10.365, 12.406], [2.057, 3.175, 7.934], [10.387, 9.056, 6.354], [0.874, 9.766, 10.279], [5.102, 0.3, 6.339], [4.735, 3.612, 12.917], [5.566, 8.991, 8.689], [3.647, 3.097, 11.846], [1.079, 10.099, 11.868], [7.606, 2.72, 13.399], [7.103, 7.134, 5.856], [4.608, 5.193, 13.074], [1.957, 2.213, 5.521], [9.1, 5.342, 14.259], [1.336, 4.87, 6.037], [5.755, 9.322, 10.272], [1.124, 6.238, 17.661], [8.064, 6.49, 14.147], [0.595, 6.67, 10.681], [3.008, 1.634, 9.748], [7.26, 10.194, 12.127], [5.01, 3.023, 19.154], [9.299, 10.355, 18.584], [9.493, 4.841, 18.358], [1.378, 7.212, 22.985], [4.86, 1.682, 20.793], [6.659, 4.271, 18.906], [8.378, 5.846, 24.46], [10.128, 4.546, 24.089], [4.88, 1.962, 22.988], [4.88, 5.843, 24.457], [10.102, 5.748, 20.317], [1.317, 8.909, 17.037], [1.554, 2.679, 18.68], [8.272, 8.387, 19.06], [6.626, 9.795, 24.087], [6.631, 4.55, 24.088], [4.827, 9.601, 20.748], [6.648, 0.362, 20.392], [6.626, 8.323, 22.695], [1.163, 4.37, 20.149], [1.377, 1.961, 22.989], [1.493, 6.84, 20.788], [1.377, 8.652, 24.51], [8.376, 0.593, 24.464], [2.877, 10.378, 16.912], [10.111, 0.486, 20.356], [10.126, 9.797, 24.088], [3.129, 3.072, 22.703], [10.128, 3.073, 22.701], [8.375, 8.652, 24.507], [4.881, 3.403, 24.514], [4.956, 9.368, 13.025], [3.31, 1.396, 18.655], [4.866, 4.461, 20.647], [8.345, 9.687, 20.673], [4.874, 0.593, 24.46], [10.128, 8.322, 22.698], [3.128, 8.324, 22.698], [9.528, 0.184, 15.431], [8.377, 7.211, 22.982], [2.993, 5.334, 20.355], [10.119, 7.544, 19.281], [4.877, 7.211, 22.983], [3.129, 4.546, 24.09], [1.506, 1.617, 20.769], [1.379, 5.842, 24.458], [3.416, 9.278, 18.67], [6.652, 5.623, 20.404], [1.166, 0.93, 17.333], [4.284, 2.882, 14.339], [1.588, 7.872, 18.832], [2.547, 0.143, 14.874], [8.379, 3.404, 24.514], [8.262, 6.959, 20.785], [10.125, 5.794, 22.502], [3.821, 8.71, 15.847], [8.378, 1.96, 22.989], [3.223, 3.96, 18.806], [1.377, 3.4, 24.517], [3.12, 0.545, 22.503], [8.46, 4.454, 20.728], [3.128, 5.796, 22.503], [10.124, 0.544, 22.504], [3.069, 0.25, 20.359], [4.878, 8.651, 24.511], [6.625, 0.545, 22.503], [8.327, 3.11, 19.286], [6.398, 9.477, 18.84], [1.375, 0.592, 24.462], [6.63, 5.795, 22.5], [6.631, 3.074, 22.7], [3.126, 9.798, 24.088], [5.402, 2.116, 15.653], [5.018, 7.025, 20.911], [5.261, 3.294, 17.009], [10.116, 9.909, 16.907], [10.028, 5.306, 15.63], [6.737, 1.762, 18.914], [7.178, 8.881, 15.018], [8.887, 8.451, 17.084], [3.448, 6.832, 18.968], [1.279, 9.673, 20.051], [6.984, 1.794, 14.641], [6.492, 7.056, 18.862], [3.354, 9.107, 14.092], [8.334, 1.727, 20.879], [4.791, 0.593, 16.388], [3.579, 5.638, 16.289], [7.794, 6.813, 11.438], [1.002, 3.712, 17.059], [4.961, 8.207, 19.399], [0.656, 2.258, 14.535]]}, "structure_after_r2SCAN": {"cell_angstrom": [10.5, 10.5, 30.0], "elements": "O O O O O O O O O O Si O O Si O Si O Si Si Si O O Si O Si Si O O O O O O O O O Si Si Si Si O O O O Si Si Si Si O O O O O O Si O Si Si Si O Si Si O O O Si O O O O O O O Hf O O Hf O O O Hf Hf O Hf O Hf Hf Hf Hf O Hf O O Hf O O O Hf Hf Hf O O O O O O O O O O O O Hf Hf O Hf Hf O O O Hf O O Hf O O O O O Hf O O O O O O Hf O O Hf O O O O Hf Ta O O Ta O O Rb O O O O O Ta O O Rb Rb O Ta Rb", "tags": "00000010100110011001011100111000000101111111001101010010101110101011111111121122221111221121212211222221111222121122121111112121212212212211222211111111111111111111", "positions_angstrom": [[5.554, 1.892, 6.459], [6.562, 4.452, 5.951], [10.26, 9.547, 7.896], [0.335, 1.472, 9.015], [4.855, 10.169, 7.824], [3.696, 0.195, 5.483], [8.531, 3.878, 14.085], [0.95, 10.071, 5.57], [10.104, 5.259, 12.729], [6.982, 8.707, 7.924], [5.445, 3.518, 6.753], [3.267, 7.112, 13.829], [4.75, 0.796, 11.548], [2.313, 3.588, 6.387], [0.058, 5.784, 8.162], [4.226, 6.388, 9.689], [0.919, 4.304, 10.363], [0.138, 5.9, 6.548], [1.889, 1.726, 8.619], [3.455, 6.129, 12.588], [4.656, 7.613, 8.729], [2.785, 5.81, 9.047], [0.406, 5.117, 16.908], [7.914, 4.262, 10.227], [2.177, 0.62, 5.943], [10.296, 10.442, 9.225], [6.378, 3.255, 12.523], [2.023, 0.992, 11.971], [8.676, 1.976, 12.188], [8.821, 9.131, 5.866], [3.919, 3.954, 6.295], [5.776, 3.847, 8.343], [0.394, 7.495, 6.198], [2.238, 0.575, 7.551], [6.264, 9.827, 5.683], [5.747, 10.041, 11.684], [7.304, 8.705, 6.311], [3.363, 1.594, 11.264], [1.173, 5.624, 9.368], [10.442, 2.227, 18.914], [8.897, 0.124, 10.061], [5.628, 5.617, 9.921], [3.791, 6.872, 11.2], [0.769, 5.326, 11.662], [7.601, 5.665, 6.393], [6.919, 4.729, 9.147], [8.744, 0.446, 11.66], [1.928, 9.024, 12.685], [7.612, 5.646, 8.016], [2.131, 5.214, 12.522], [9.173, 5.46, 5.947], [10.08, 10.332, 12.367], [2.057, 3.175, 7.934], [10.387, 9.056, 6.354], [0.896, 9.76, 10.248], [5.102, 0.3, 6.339], [4.838, 3.574, 12.829], [5.566, 8.991, 8.689], [3.738, 3.08, 11.762], [1.117, 10.098, 11.831], [7.748, 2.772, 13.243], [7.103, 7.134, 5.856], [4.679, 5.154, 13.043], [1.957, 2.213, 5.521], [9.211, 5.392, 14.134], [1.336, 4.87, 6.037], [5.835, 9.32, 10.251], [1.43, 6.275, 17.391], [8.216, 6.578, 14.024], [0.726, 6.632, 10.635], [3.044, 1.606, 9.712], [7.305, 10.291, 12.115], [5.339, 3.048, 18.915], [9.581, 10.394, 18.35], [9.808, 4.878, 18.138], [1.713, 7.221, 22.724], [5.185, 1.691, 20.53], [6.989, 4.293, 18.655], [8.712, 5.855, 24.2], [10.463, 4.556, 23.829], [5.215, 1.972, 22.727], [5.215, 5.852, 24.196], [10.429, 5.765, 20.07], [1.598, 8.947, 16.816], [1.865, 2.706, 18.434], [8.598, 8.396, 18.821], [6.961, 9.805, 23.826], [6.966, 4.559, 23.827], [5.16, 9.616, 20.504], [6.99, 0.38, 20.134], [6.961, 8.332, 22.434], [1.485, 4.398, 19.894], [1.712, 1.97, 22.728], [1.828, 6.854, 20.53], [1.712, 8.661, 24.249], [8.711, 0.603, 24.203], [3.161, 10.409, 16.721], [10.438, 0.503, 20.104], [10.461, 9.806, 23.827], [3.464, 3.082, 22.442], [10.463, 3.082, 22.441], [8.71, 8.662, 24.246], [5.216, 3.412, 24.253], [5.101, 9.219, 12.938], [3.621, 1.408, 18.4], [5.198, 4.485, 20.394], [8.682, 9.697, 20.436], [5.209, 0.603, 24.199], [10.463, 8.332, 22.437], [3.463, 8.333, 22.437], [9.787, 0.263, 15.236], [8.712, 7.22, 22.722], [3.322, 5.353, 20.104], [10.45, 7.568, 19.051], [5.212, 7.221, 22.722], [3.464, 4.556, 23.829], [1.845, 1.644, 20.512], [1.714, 5.851, 24.197], [3.719, 9.291, 18.455], [6.981, 5.641, 20.142], [1.446, 0.96, 17.128], [4.434, 2.802, 14.235], [1.908, 7.886, 18.576], [2.798, 0.15, 14.702], [8.714, 3.413, 24.253], [8.585, 6.978, 20.523], [10.46, 5.803, 22.241], [4.042, 8.682, 15.708], [8.713, 1.97, 22.728], [3.543, 3.97, 18.57], [1.712, 3.41, 24.256], [3.455, 0.554, 22.242], [8.782, 4.474, 20.488], [3.463, 5.805, 22.242], [10.458, 0.554, 22.243], [3.395, 0.275, 20.114], [5.212, 8.66, 24.25], [6.96, 0.554, 22.242], [8.654, 3.134, 19.046], [6.733, 9.501, 18.6], [1.71, 0.602, 24.201], [6.964, 5.804, 22.239], [6.966, 3.083, 22.439], [3.461, 9.808, 23.827], [5.658, 2.069, 15.474], [5.348, 7.041, 20.65], [5.573, 3.297, 16.785], [10.402, 9.955, 16.682], [10.217, 5.327, 15.442], [7.07, 1.782, 18.661], [7.332, 8.922, 14.945], [9.208, 8.466, 16.849], [3.776, 6.844, 18.722], [1.593, 9.704, 19.8], [7.218, 1.758, 14.45], [6.812, 7.076, 18.599], [3.48, 9.032, 13.972], [8.654, 1.741, 20.623], [5.101, 0.536, 16.221], [3.988, 5.647, 16.119], [8.078, 6.896, 11.23], [1.296, 3.753, 16.82], [5.286, 8.232, 19.159], [0.872, 2.37, 14.348]]}, "run_times": ["melt and quench of 2 cells with the learned potential PET-MAD, 64 runs (164 atoms): 2,657 to 6,683 s each on 4 vCPUs (AMD EPYC, Intel Xeon).", "r²SCAN relaxation, 128 runs (164 atoms): 102 to 1,099 s each on 16 vCPUs (AMD EPYC, Intel Xeon).", "HSE06 single point, 4 runs (164 atoms): 450 to 1,037 s each on 16 vCPUs (AMD EPYC, Intel Xeon)."]}